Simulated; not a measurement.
{"material": "amorphous Al₀.₉Pr₀.₁O₁.₅ on 4H-SiC", "family": "amorphous insulators on GaN and silicon carbide", "design": {"channel": "4H-SiC", "host": "Al", "guest": "Pr", "share": 0.1, "nitrogen": 0}, "what": "one periodic stack of amorphous Al₀.₉Pr₀.₁O₁.₅ and 4H-SiC(0001), with two interfaces", "formula": "Al40Pr4C120H24O78Si120", "method": "Quenched from the melt with the learned potential PET-MAD, and partly relaxed in r²SCAN (our DFT code) with the channel's inner planes held. The barriers use this stack's line-up, HSE06 edges for the channel, and dielectric-dependent PBE0 edges for the vibrating glass. The channel is two mirrored halves, whose backs are capped with hydrogen and face each other across a gap.", "check_against_measurements": {"summary": "Barriers for holes were compared with 18 photoemission values from three groups, mostly of simple oxides on GaN. A change of insulator within one group's values was 0.63 eV off, against 1.03 eV for predicting no change, but among the metal oxides alone it was hardly better than predicting no change. Barriers for electrons failed the same check (1.6 eV off, no better than no change), and oxynitrides, the interface's own dipole and the other properties are unchecked.", "properties": {"barrier for holes": {"bar": "missed, with an error in a change of 0.63 eV, where 0.5 was allowed and predicting no change gives 1.03", "least_change_taken_as_resolved": "0.65 eV"}}, "failed": {"barrier for electrons": "an error in a change of 1.63 eV, against a bar of 0.50 and 1.60 for predicting no change"}}, "known_limit": "Against 12 measured cases on GaN and SiC, ten of this method's conduction edges were within about 0.8 eV, as often high as low. MgO's was about 3 eV too low, and that of an oxide of Al and Ti 1.5 eV too high. So a change in the barrier for electrons between insulators was no better than predicting none. Where our DFT code holds a lanthanide's 4f shell in the core, it uses pslibrary's PAW files with an added f projector. That projector was set by agreement with VASP, so a repeat in VASP isn't wholly independent.", "caveats": ["The learned potential treated Pr as La. DFT has Pr with its 4f shell in the core, so the edges leave out any 4f levels.", "By our own rule, a cell is partly crystallised if its cations' strongest Bragg peak is over half a perfect crystal's. Glassy ones have 0.15 to 0.4 of it, and some lie between.", "The hybrid's gaps of these glasses can miss those of real films by about 2 eV either way. Silica's is 9.9 eV against a measured 8.9 (Afanas'ev and Stesmans, 2000), and MgO's barriers on GaN are 2.3 eV for holes and 0.1 for electrons, against a measured 1.2 and 2.8 (Supardan and colleagues, 2019)."], "against_photoemission": "This very pair wasn't compared. In the check's Al₂O₃ on 4H-SiC, the insulator's conduction edge over the channel's valence edge is 0.82 eV below one group's measured value, and the barrier for holes is 0.71 eV above one group's measured value. This design may miss by another amount.", "quench_ps": 13.8, "partly_crystallised": false, "strongest_bragg_peak_of_the_cations": 0.224, "barriers_ev": {"electrons": 1.151, "holes": 2.702}, "r2scan_gap_at_one_k_point_ev": 1.53, "largest_force_left_ev_angstrom": 0.049, "structure_from_learned_potential": {"lattice_angstrom": [[9.228, 5.328, 0.0], [-9.228, 5.328, 0.0], [0.0, 0.0, 44.389]], "sites_fractional": [["Si", 0.9995, 0.4996, 0.6154], ["Si", 0.166, 0.8305, 0.6158], ["Si", 0.9991, 0.9998, 0.615], ["Si", 0.1584, 0.3278, 0.6181], ["Si", 0.3332, 0.6674, 0.6188], ["Si", 0.3223, 0.1553, 0.6175], ["Si", 0.4984, 0.4983, 0.61], ["Si", 0.6729, 0.8406, 0.6198], ["Si", 0.4976, 0.9979, 0.6179], ["Si", 0.6564, 0.3299, 0.6225], ["Si", 0.8347, 0.6672, 0.6171], ["Si", 0.8338, 0.1706, 0.6181], ["C", 0.1676, 0.6656, 0.6022], ["C", 0.3316, 0.9978, 0.6022], ["C", 0.1652, 0.1677, 0.6026], ["C", 0.3294, 0.4974, 0.6049], ["C", 0.5018, 0.8315, 0.6046], ["C", 0.4929, 0.3276, 0.6044], ["C", 0.6657, 0.6679, 0.604], ["C", 0.8332, 0.0026, 0.6029], ["C", 0.6643, 0.1682, 0.605], ["C", 0.8274, 0.4956, 0.6047], ["C", 0.9997, 0.8326, 0.6023], ["C", 0.9999, 0.3338, 0.6022], ["Si", 0.1673, 0.667, 0.5603], ["Si", 0.333, 0.9996, 0.5603], ["Si", 0.1663, 0.1669, 0.5603], ["Si", 0.3318, 0.4995, 0.5604], ["Si", 0.5006, 0.8335, 0.5615], ["Si", 0.4991, 0.3314, 0.5606], ["Si", 0.6669, 0.6678, 0.5603], ["Si", 0.8326, 0.0007, 0.5607], ["Si", 0.6665, 0.1676, 0.5618], ["Si", 0.8317, 0.4982, 0.5614], ["Si", 0.0002, 0.8331, 0.5602], ["Si", 0.9998, 0.3328, 0.5603], ["C", 0.1667, 0.5, 0.5466], ["C", 0.3333, 0.8333, 0.5466], ["C", 0.1667, 1.0, 0.5466], ["C", 0.3333, 0.3333, 0.5466], ["C", 0.5, 0.6667, 0.5466], ["C", 0.5, 0.1667, 0.5466], ["C", 0.6667, 0.5, 0.5466], ["C", 0.8333, 0.8333, 0.5466], ["C", 0.6667, 1.0, 0.5466], ["C", 0.8333, 0.3333, 0.5466], ["C", 0.0, 0.6667, 0.5466], ["C", 0.0, 0.1667, 0.5466], ["Si", 0.1667, 0.5, 0.5039], ["Si", 0.3333, 0.8333, 0.5039], ["Si", 0.1667, 1.0, 0.5039], ["Si", 0.3333, 0.3333, 0.5039], ["Si", 0.5, 0.6667, 0.5039], ["Si", 0.5, 0.1667, 0.5039], ["Si", 0.6667, 0.5, 0.5039], ["Si", 0.8333, 0.8333, 0.5039], ["Si", 0.6667, 1.0, 0.5039], ["Si", 0.8333, 0.3333, 0.5039], ["Si", 0.0, 0.6667, 0.5039], ["Si", 0.0, 0.1667, 0.5039], ["C", 0.1667, 0.6667, 0.4897], ["C", 0.3333, 0.0, 0.4897], ["C", 0.1667, 0.1667, 0.4897], ["C", 0.3333, 0.5, 0.4897], ["C", 0.5, 0.8333, 0.4897], ["C", 0.5, 0.3333, 0.4897], ["C", 0.6667, 0.6667, 0.4897], ["C", 0.8333, 0.0, 0.4897], ["C", 0.6667, 0.1667, 0.4897], ["C", 0.8333, 0.5, 0.4897], ["C", 0.0, 0.8333, 0.4897], ["C", 0.0, 0.3333, 0.4897], ["Si", 0.1667, 0.6667, 0.4472], ["Si", 0.3333, 0.0, 0.4472], ["Si", 0.1667, 0.1667, 0.4472], ["Si", 0.3333, 0.5, 0.4472], ["Si", 0.5, 0.8333, 0.4472], ["Si", 0.5, 0.3333, 0.4472], ["Si", 0.6667, 0.6667, 0.4472], ["Si", 0.8333, 0.0, 0.4472], ["Si", 0.6667, 0.1667, 0.4472], ["Si", 0.8333, 0.5, 0.4472], ["Si", 0.0, 0.8333, 0.4472], ["Si", 0.0, 0.3333, 0.4472], ["C", 1.0, 0.5, 0.4331], ["C", 0.1667, 0.8333, 0.4331], ["C", 0.0, 0.0, 0.4331], ["C", 0.1667, 0.3333, 0.4331], ["C", 0.3333, 0.6667, 0.4331], ["C", 0.3333, 0.1667, 0.4331], ["C", 0.5, 0.5, 0.4331], ["C", 0.6667, 0.8333, 0.4331], ["C", 0.5, 1.0, 0.4331], ["C", 0.6667, 0.3333, 0.4331], ["C", 0.8333, 0.6667, 0.4331], ["C", 0.8333, 0.1667, 0.4331], ["Si", 1.0, 0.5, 0.3905], ["Si", 0.1667, 0.8333, 0.3905], ["Si", 0.0, 0.0, 0.3905], ["Si", 0.1667, 0.3333, 0.3905], ["Si", 0.3333, 0.6667, 0.3905], ["Si", 0.3333, 0.1667, 0.3905], ["Si", 0.5, 0.5, 0.3905], ["Si", 0.6667, 0.8333, 0.3905], ["Si", 0.5, 1.0, 0.3905], ["Si", 0.6667, 0.3333, 0.3905], ["Si", 0.8333, 0.6667, 0.3905], ["Si", 0.8333, 0.1667, 0.3905], ["C", 0.1667, 0.6667, 0.3763], ["C", 0.3333, 0.0, 0.3763], ["C", 0.1667, 0.1667, 0.3763], ["C", 0.3333, 0.5, 0.3763], ["C", 0.5, 0.8333, 0.3763], ["C", 0.5, 0.3333, 0.3763], ["C", 0.6667, 0.6667, 0.3763], ["C", 0.8333, 0.0, 0.3763], ["C", 0.6667, 0.1667, 0.3763], ["C", 0.8333, 0.5, 0.3763], ["C", 0.0, 0.8333, 0.3763], ["C", 0.0, 0.3333, 0.3763], ["H", 0.1667, 0.6667, 0.3522], ["H", 0.3333, 0.0, 0.3522], ["H", 0.1667, 0.1667, 0.3522], ["H", 0.3333, 0.5, 0.3522], ["H", 0.5, 0.8333, 0.3522], ["H", 0.5, 0.3333, 0.3522], ["H", 0.6667, 0.6667, 0.3522], ["H", 0.8333, 0.0, 0.3522], ["H", 0.6667, 0.1667, 0.3522], ["H", 0.8333, 0.5, 0.3522], ["H", 0.0, 0.8333, 0.3522], ["H", 0.0, 0.3333, 0.3522], ["Si", 0.0032, 0.5014, 0.9993], ["Si", 0.169, 0.8358, 0.0014], ["Si", 0.0049, 0.0036, 0.9992], ["Si", 0.1671, 0.341, 0.9991], ["Si", 0.3347, 0.6733, 0.0012], ["Si", 0.3377, 0.1709, 0.9984], ["Si", 0.5033, 0.5034, 0.9987], ["Si", 0.6693, 0.8376, 0.9998], ["Si", 0.5026, 0.007, 0.002], ["Si", 0.6677, 0.3345, 0.9998], ["Si", 0.8386, 0.6745, 0.999], ["Si", 0.8383, 0.172, 0.9984], ["C", 0.1667, 0.668, 0.0145], ["C", 0.3343, 0.0038, 0.0143], ["C", 0.1713, 0.1735, 0.0125], ["C", 0.3363, 0.5057, 0.0133], ["C", 0.5019, 0.8383, 0.0147], ["C", 0.5022, 0.336, 0.0139], ["C", 0.6703, 0.6704, 0.0132], ["C", 0.8371, 0.0042, 0.0131], ["C", 0.6708, 0.1705, 0.0142], ["C", 0.8357, 0.5035, 0.0122], ["C", 0.0033, 0.8367, 0.0147], ["C", 0.0012, 0.3371, 0.0144], ["Si", 0.1663, 0.6663, 0.0571], ["Si", 0.3332, 0.001, 0.0569], ["Si", 0.1677, 0.1681, 0.0559], ["Si", 0.3339, 0.5008, 0.0563], ["Si", 0.5004, 0.834, 0.0571], ["Si", 0.5001, 0.3337, 0.0564], ["Si", 0.6675, 0.6672, 0.0562], ["Si", 0.8342, 0.0009, 0.0561], ["Si", 0.6678, 0.1675, 0.0568], ["Si", 0.8336, 0.5006, 0.0561], ["Si", 0.0001, 0.8338, 0.0569], ["Si", 0.0001, 0.3338, 0.0566], ["C", 0.1667, 0.5, 0.0708], ["C", 0.3333, 0.8333, 0.0708], ["C", 0.1667, 1.0, 0.0708], ["C", 0.3333, 0.3333, 0.0708], ["C", 0.5, 0.6667, 0.0708], ["C", 0.5, 0.1667, 0.0708], ["C", 0.6667, 0.5, 0.0708], ["C", 0.8333, 0.8333, 0.0708], ["C", 0.6667, 1.0, 0.0708], ["C", 0.8333, 0.3333, 0.0708], ["C", 0.0, 0.6667, 0.0708], ["C", 0.0, 0.1667, 0.0708], ["Si", 0.1667, 0.5, 0.1134], ["Si", 0.3333, 0.8333, 0.1134], ["Si", 0.1667, 1.0, 0.1134], ["Si", 0.3333, 0.3333, 0.1134], ["Si", 0.5, 0.6667, 0.1134], ["Si", 0.5, 0.1667, 0.1134], ["Si", 0.6667, 0.5, 0.1134], ["Si", 0.8333, 0.8333, 0.1134], ["Si", 0.6667, 1.0, 0.1134], ["Si", 0.8333, 0.3333, 0.1134], ["Si", 0.0, 0.6667, 0.1134], ["Si", 0.0, 0.1667, 0.1134], ["C", 0.1667, 0.6667, 0.1277], ["C", 0.3333, 0.0, 0.1277], ["C", 0.1667, 0.1667, 0.1277], ["C", 0.3333, 0.5, 0.1277], ["C", 0.5, 0.8333, 0.1277], ["C", 0.5, 0.3333, 0.1277], ["C", 0.6667, 0.6667, 0.1277], ["C", 0.8333, 0.0, 0.1277], ["C", 0.6667, 0.1667, 0.1277], ["C", 0.8333, 0.5, 0.1277], ["C", 0.0, 0.8333, 0.1277], ["C", 0.0, 0.3333, 0.1277], ["Si", 0.1667, 0.6667, 0.1702], ["Si", 0.3333, 0.0, 0.1702], ["Si", 0.1667, 0.1667, 0.1702], ["Si", 0.3333, 0.5, 0.1702], ["Si", 0.5, 0.8333, 0.1702], ["Si", 0.5, 0.3333, 0.1702], ["Si", 0.6667, 0.6667, 0.1702], ["Si", 0.8333, 0.0, 0.1702], ["Si", 0.6667, 0.1667, 0.1702], ["Si", 0.8333, 0.5, 0.1702], ["Si", 0.0, 0.8333, 0.1702], ["Si", 0.0, 0.3333, 0.1702], ["C", 1.0, 0.5, 0.1842], ["C", 0.1667, 0.8333, 0.1842], ["C", 0.0, 0.0, 0.1842], ["C", 0.1667, 0.3333, 0.1842], ["C", 0.3333, 0.6667, 0.1842], ["C", 0.3333, 0.1667, 0.1842], ["C", 0.5, 0.5, 0.1842], ["C", 0.6667, 0.8333, 0.1842], ["C", 0.5, 1.0, 0.1842], ["C", 0.6667, 0.3333, 0.1842], ["C", 0.8333, 0.6667, 0.1842], ["C", 0.8333, 0.1667, 0.1842], ["Si", 1.0, 0.5, 0.2269], ["Si", 0.1667, 0.8333, 0.2269], ["Si", 0.0, 0.0, 0.2269], ["Si", 0.1667, 0.3333, 0.2269], ["Si", 0.3333, 0.6667, 0.2269], ["Si", 0.3333, 0.1667, 0.2269], ["Si", 0.5, 0.5, 0.2269], ["Si", 0.6667, 0.8333, 0.2269], ["Si", 0.5, 1.0, 0.2269], ["Si", 0.6667, 0.3333, 0.2269], ["Si", 0.8333, 0.6667, 0.2269], ["Si", 0.8333, 0.1667, 0.2269], ["C", 0.1667, 0.6667, 0.2411], ["C", 0.3333, 0.0, 0.2411], ["C", 0.1667, 0.1667, 0.2411], ["C", 0.3333, 0.5, 0.2411], ["C", 0.5, 0.8333, 0.2411], ["C", 0.5, 0.3333, 0.2411], ["C", 0.6667, 0.6667, 0.2411], ["C", 0.8333, 0.0, 0.2411], ["C", 0.6667, 0.1667, 0.2411], ["C", 0.8333, 0.5, 0.2411], ["C", 0.0, 0.8333, 0.2411], ["C", 0.0, 0.3333, 0.2411], ["H", 0.1667, 0.6667, 0.2652], ["H", 0.3333, 0.0, 0.2652], ["H", 0.1667, 0.1667, 0.2652], ["H", 0.3333, 0.5, 0.2652], ["H", 0.5, 0.8333, 0.2652], ["H", 0.5, 0.3333, 0.2652], ["H", 0.6667, 0.6667, 0.2652], ["H", 0.8333, 0.0, 0.2652], ["H", 0.6667, 0.1667, 0.2652], ["H", 0.8333, 0.5, 0.2652], ["H", 0.0, 0.8333, 0.2652], ["H", 0.0, 0.3333, 0.2652], ["Al", 0.1688, 0.6601, 0.674], ["O", 0.1488, 0.5987, 0.8052], ["O", 0.5008, 0.4967, 0.9625], ["O", 0.1279, 0.8452, 0.7951], ["Al", 0.7853, 0.1914, 0.7395], ["O", 0.2677, 0.8086, 0.7004], ["O", 0.6021, 0.565, 0.8417], ["O", 0.8512, 0.1904, 0.9621], ["O", 0.0733, 0.2407, 0.9122], ["O", 0.5306, 0.6054, 0.9005], ["Pr", 0.3386, 0.3731, 0.9254], ["Al", 0.9871, 0.3459, 0.6754], ["O", 0.3072, 0.3518, 0.8572], ["O", 0.0361, 0.928, 0.9081], ["Al", 0.5049, 0.8531, 0.9503], ["O", 0.5984, 0.7568, 0.7414], ["Al", 0.9875, 0.0471, 0.7438], ["O", 0.1398, 0.3116, 0.6561], ["Al", 0.7691, 0.6044, 0.6872], ["O", 0.5012, 0.0101, 0.964], ["O", 0.1749, 0.8198, 0.6527], ["O", 0.6241, 0.368, 0.8036], ["O", 0.8008, 0.9989, 0.9001], ["Al", 0.2188, 0.3124, 0.7808], ["O", 0.8531, 0.0866, 0.7535], ["Al", 0.5108, 0.174, 0.9422], ["O", 0.6206, 0.3324, 0.6579], ["O", 0.3189, 0.3012, 0.6969], ["O", 0.765, 0.6011, 0.7584], ["O", 0.6608, 0.3202, 0.9625], ["Al", 0.8662, 0.9159, 0.678], ["O", 0.8117, 0.7756, 0.7043], ["Al", 0.4149, 0.5025, 0.8326], ["O", 0.3885, 0.3875, 0.7994], ["Al", 0.555, 0.2314, 0.8806], ["Al", 0.2878, 0.6126, 0.7809], ["O", 0.0157, 0.9893, 0.9632], ["O", 0.4227, 0.127, 0.7831], ["O", 0.5917, 0.0587, 0.7459], ["Al", 0.2171, 0.0241, 0.7799], ["O", 0.4963, 0.8543, 0.9112], ["O", 0.1592, 0.1488, 0.761], ["O", 0.0675, 0.1003, 0.8626], ["Al", 0.1607, 0.6661, 0.9418], ["O", 0.8186, 0.3587, 0.7581], ["O", 0.3177, 0.6514, 0.6555], ["Al", 0.4334, 0.6927, 0.8913], ["O", 0.3743, 0.8687, 0.8293], ["O", 0.8816, 0.6249, 0.8124], ["O", 0.5536, 0.3126, 0.7365], ["Al", 0.5025, 0.3122, 0.6939], ["O", 0.1631, 0.8228, 0.9637], ["Al", 0.164, 0.1673, 0.6765], ["O", 0.3335, 0.7038, 0.9635], ["O", 0.5922, 0.811, 0.8607], ["Al", 0.8447, 0.3202, 0.8676], ["O", 0.859, 0.6906, 0.9618], ["Al", 0.7576, 0.7476, 0.7423], ["Al", 0.2216, 0.0832, 0.851], ["Al", 0.2229, 0.7945, 0.7389], ["O", 0.0769, 0.6518, 0.8601], ["O", 0.227, 0.1264, 0.8133], ["O", 0.0186, 0.5038, 0.6522], ["O", 0.5106, 0.3058, 0.9119], ["Al", 0.6488, 0.0093, 0.893], ["O", 0.0496, 0.652, 0.7498], ["Al", 0.4272, 0.2529, 0.8108], ["O", 0.8299, 0.6942, 0.8791], ["O", 0.8392, 0.6871, 0.6526], ["O", 0.0388, 0.7002, 0.9179], ["O", 0.7181, 0.3948, 0.867], ["Al", 0.0213, 0.8461, 0.9442], ["O", 0.9283, 0.8694, 0.7596], ["Al", 0.9528, 0.7149, 0.7779], ["O", 0.0108, 0.0094, 0.6518], ["Al", 0.1252, 0.2737, 0.849], ["O", 0.3594, 0.7677, 0.7571], ["O", 0.0191, 0.5063, 0.9611], ["O", 0.5682, 0.1166, 0.9088], ["Pr", 0.7774, 0.5033, 0.9235], ["O", 0.3566, 0.169, 0.9613], ["Al", 0.9894, 0.3104, 0.9376], ["O", 0.432, 0.118, 0.7006], ["Al", 0.1578, 0.5603, 0.8753], ["O", 0.4781, 0.9873, 0.6535], ["Al", 0.6675, 0.6938, 0.8724], ["O", 0.8722, 0.5398, 0.7014], ["O", 0.2608, 0.9714, 0.7445], ["O", 0.2887, 0.1199, 0.654], ["Al", 0.1794, 0.7806, 0.8286], ["O", 0.8467, 0.3377, 0.8251], ["Al", 0.3368, 0.9713, 0.6757], ["O", 0.7061, 0.8587, 0.6557], ["O", 0.1593, 0.9026, 0.8565], ["Al", 0.0267, 0.4258, 0.8174], ["Al", 0.4891, 0.7971, 0.8274], ["O", 0.0467, 0.3839, 0.859], ["O", 0.1239, 0.515, 0.7017], ["Al", 0.5591, 0.8791, 0.7593], ["Al", 0.9822, 0.0584, 0.9002], ["O", 0.4246, 0.6367, 0.8062], ["O", 0.4308, 0.1793, 0.8495], ["O", 0.3286, 0.6069, 0.8586], ["O", 0.6937, 0.1355, 0.8622], ["O", 0.8561, 0.1949, 0.6539], ["Al", 0.6857, 0.4155, 0.764], ["O", 0.8902, 0.2953, 0.7096], ["O", 0.0997, 0.3096, 0.8098], ["O", 0.648, 0.8389, 0.9636], ["O", 0.009, 0.0646, 0.7032], ["O", 0.2373, 0.6048, 0.9112], ["Al", 0.0248, 0.7803, 0.8826], ["Al", 0.4515, 0.1163, 0.7408], ["Pr", 0.3791, 0.539, 0.7081], ["O", 0.6081, 0.9129, 0.7976], ["O", 0.1571, 0.3556, 0.9626], ["O", 0.2472, 0.4617, 0.7578], ["Al", 0.7317, 0.5055, 0.8326], ["Al", 0.9567, 0.4842, 0.7261], ["O", 0.5798, 0.5094, 0.6932], ["Pr", 0.6292, 0.1276, 0.8111], ["O", 0.8988, 0.3663, 0.9071]]}, "structure_after_r2scan": {"lattice_angstrom": [[9.228, 5.328, 0.0], [-9.228, 5.328, 0.0], [0.0, 0.0, 44.389]], "sites_fractional": [["Si", 0.0006, 0.4987, 0.6152], ["Si", 0.166, 0.8296, 0.6159], ["Si", 0.9976, 0.9977, 0.615], ["Si", 0.157, 0.3242, 0.6188], ["Si", 0.3337, 0.6655, 0.6189], ["Si", 0.3225, 0.1555, 0.6185], ["Si", 0.499, 0.4967, 0.6107], ["Si", 0.6721, 0.837, 0.6198], ["Si", 0.498, 0.9988, 0.6184], ["Si", 0.6677, 0.3396, 0.6198], ["Si", 0.8361, 0.6663, 0.6167], ["Si", 0.8323, 0.1696, 0.6182], ["C", 0.1685, 0.6651, 0.6024], ["C", 0.3314, 0.9977, 0.6027], ["C", 0.1647, 0.1657, 0.6029], ["C", 0.3293, 0.4951, 0.6053], ["C", 0.5018, 0.8315, 0.605], ["C", 0.4938, 0.3264, 0.6044], ["C", 0.6661, 0.6656, 0.6036], ["C", 0.8322, 0.0015, 0.603], ["C", 0.6642, 0.1685, 0.6048], ["C", 0.8341, 0.5001, 0.6028], ["C", 0.0, 0.8319, 0.6022], ["C", 1.0, 0.3324, 0.6023], ["Si", 0.1675, 0.667, 0.5604], ["Si", 0.3329, 0.9997, 0.5607], ["Si", 0.1662, 0.1667, 0.5606], ["Si", 0.3318, 0.4989, 0.5605], ["Si", 0.5006, 0.8334, 0.5617], ["Si", 0.4986, 0.331, 0.5606], ["Si", 0.6669, 0.6671, 0.5603], ["Si", 0.8324, 0.0007, 0.5609], ["Si", 0.6665, 0.1673, 0.5618], ["Si", 0.8336, 0.4997, 0.5607], ["Si", 0.0003, 0.8327, 0.5602], ["Si", 0.9998, 0.3324, 0.5605], ["C", 0.1667, 0.5, 0.5466], ["C", 0.3333, 0.8333, 0.5466], ["C", 0.1667, 1.0, 0.5466], ["C", 0.3333, 0.3333, 0.5466], ["C", 0.5, 0.6667, 0.5466], ["C", 0.5, 0.1667, 0.5466], ["C", 0.6667, 0.5, 0.5466], ["C", 0.8333, 0.8333, 0.5466], ["C", 0.6667, 1.0, 0.5466], ["C", 0.8333, 0.3333, 0.5466], ["C", 0.0, 0.6667, 0.5466], ["C", 0.0, 0.1667, 0.5466], ["Si", 0.1667, 0.5, 0.5039], ["Si", 0.3333, 0.8333, 0.5039], ["Si", 0.1667, 1.0, 0.5039], ["Si", 0.3333, 0.3333, 0.5039], ["Si", 0.5, 0.6667, 0.5039], ["Si", 0.5, 0.1667, 0.5039], ["Si", 0.6667, 0.5, 0.5039], ["Si", 0.8333, 0.8333, 0.5039], ["Si", 0.6667, 1.0, 0.5039], ["Si", 0.8333, 0.3333, 0.5039], ["Si", 0.0, 0.6667, 0.5039], ["Si", 0.0, 0.1667, 0.5039], ["C", 0.1667, 0.6667, 0.4897], ["C", 0.3333, 0.0, 0.4897], ["C", 0.1667, 0.1667, 0.4897], ["C", 0.3333, 0.5, 0.4897], ["C", 0.5, 0.8333, 0.4897], ["C", 0.5, 0.3333, 0.4897], ["C", 0.6667, 0.6667, 0.4897], ["C", 0.8333, 0.0, 0.4897], ["C", 0.6667, 0.1667, 0.4897], ["C", 0.8333, 0.5, 0.4897], ["C", 0.0, 0.8333, 0.4897], ["C", 0.0, 0.3333, 0.4897], ["Si", 0.1667, 0.6667, 0.4472], ["Si", 0.3333, 0.0, 0.4472], ["Si", 0.1667, 0.1667, 0.4472], ["Si", 0.3333, 0.5, 0.4472], ["Si", 0.5, 0.8333, 0.4472], ["Si", 0.5, 0.3333, 0.4472], ["Si", 0.6667, 0.6667, 0.4472], ["Si", 0.8333, 0.0, 0.4472], ["Si", 0.6667, 0.1667, 0.4472], ["Si", 0.8333, 0.5, 0.4472], ["Si", 0.0, 0.8333, 0.4472], ["Si", 0.0, 0.3333, 0.4472], ["C", 1.0, 0.5, 0.4331], ["C", 0.1667, 0.8333, 0.4331], ["C", 0.0, 0.0, 0.4331], ["C", 0.1667, 0.3333, 0.4331], ["C", 0.3333, 0.6667, 0.4331], ["C", 0.3333, 0.1667, 0.4331], ["C", 0.5, 0.5, 0.4331], ["C", 0.6667, 0.8333, 0.4331], ["C", 0.5, 1.0, 0.4331], ["C", 0.6667, 0.3333, 0.4331], ["C", 0.8333, 0.6667, 0.4331], ["C", 0.8333, 0.1667, 0.4331], ["Si", 1.0, 0.5, 0.3905], ["Si", 0.1667, 0.8333, 0.3905], ["Si", 0.0, 0.0, 0.3905], ["Si", 0.1667, 0.3333, 0.3905], ["Si", 0.3333, 0.6667, 0.3905], ["Si", 0.3333, 0.1667, 0.3905], ["Si", 0.5, 0.5, 0.3905], ["Si", 0.6667, 0.8333, 0.3905], ["Si", 0.5, 1.0, 0.3905], ["Si", 0.6667, 0.3333, 0.3905], ["Si", 0.8333, 0.6667, 0.3905], ["Si", 0.8333, 0.1667, 0.3905], ["C", 0.1667, 0.6667, 0.3763], ["C", 0.3333, 0.0, 0.3763], ["C", 0.1667, 0.1667, 0.3763], ["C", 0.3333, 0.5, 0.3763], ["C", 0.5, 0.8333, 0.3763], ["C", 0.5, 0.3333, 0.3763], ["C", 0.6667, 0.6667, 0.3763], ["C", 0.8333, 0.0, 0.3763], ["C", 0.6667, 0.1667, 0.3763], ["C", 0.8333, 0.5, 0.3763], ["C", 0.0, 0.8333, 0.3763], ["C", 0.0, 0.3333, 0.3763], ["H", 0.1667, 0.6667, 0.3522], ["H", 0.3333, 0.0, 0.3522], ["H", 0.1667, 0.1667, 0.3522], ["H", 0.3333, 0.5, 0.3522], ["H", 0.5, 0.8333, 0.3522], ["H", 0.5, 0.3333, 0.3522], ["H", 0.6667, 0.6667, 0.3522], ["H", 0.8333, 0.0, 0.3522], ["H", 0.6667, 0.1667, 0.3522], ["H", 0.8333, 0.5, 0.3522], ["H", 0.0, 0.8333, 0.3522], ["H", 0.0, 0.3333, 0.3522], ["Si", 0.0006, 0.4978, 1.0], ["Si", 0.1673, 0.8325, 0.0015], ["Si", 0.0026, 0.9991, 0.9991], ["Si", 0.1661, 0.338, 0.9995], ["Si", 0.3328, 0.6695, 0.0018], ["Si", 0.336, 0.1683, 0.9989], ["Si", 0.5011, 0.5006, 0.9991], ["Si", 0.668, 0.835, 1.0], ["Si", 0.5004, 0.0034, 0.0026], ["Si", 0.666, 0.3319, 0.0005], ["Si", 0.8358, 0.6694, 0.9991], ["Si", 0.8374, 0.1687, 0.9987], ["C", 0.1651, 0.6653, 0.0148], ["C", 0.3324, 0.0009, 0.0145], ["C", 0.1689, 0.1698, 0.0125], ["C", 0.3347, 0.5029, 0.0138], ["C", 0.5004, 0.8353, 0.015], ["C", 0.5008, 0.3338, 0.0143], ["C", 0.6688, 0.668, 0.0133], ["C", 0.8359, 0.0013, 0.0132], ["C", 0.6695, 0.1676, 0.0143], ["C", 0.8339, 0.5004, 0.0128], ["C", 0.0013, 0.833, 0.0147], ["C", 1.0, 0.3341, 0.0147], ["Si", 0.1659, 0.6658, 0.0571], ["Si", 0.3327, 0.0004, 0.057], ["Si", 0.1672, 0.1674, 0.0559], ["Si", 0.3335, 0.5003, 0.0565], ["Si", 0.5002, 0.8335, 0.0572], ["Si", 0.4998, 0.3333, 0.0565], ["Si", 0.6673, 0.6669, 0.0561], ["Si", 0.834, 0.0004, 0.0561], ["Si", 0.6676, 0.1669, 0.0568], ["Si", 0.8333, 0.5, 0.0562], ["Si", 0.9998, 0.8331, 0.0568], ["Si", 0.9998, 0.3333, 0.0567], ["C", 0.1667, 0.5, 0.0708], ["C", 0.3333, 0.8333, 0.0708], ["C", 0.1667, 1.0, 0.0708], ["C", 0.3333, 0.3333, 0.0708], ["C", 0.5, 0.6667, 0.0708], ["C", 0.5, 0.1667, 0.0708], ["C", 0.6667, 0.5, 0.0708], ["C", 0.8333, 0.8333, 0.0708], ["C", 0.6667, 1.0, 0.0708], ["C", 0.8333, 0.3333, 0.0708], ["C", 0.0, 0.6667, 0.0708], ["C", 0.0, 0.1667, 0.0708], ["Si", 0.1667, 0.5, 0.1134], ["Si", 0.3333, 0.8333, 0.1134], ["Si", 0.1667, 1.0, 0.1134], ["Si", 0.3333, 0.3333, 0.1134], ["Si", 0.5, 0.6667, 0.1134], ["Si", 0.5, 0.1667, 0.1134], ["Si", 0.6667, 0.5, 0.1134], ["Si", 0.8333, 0.8333, 0.1134], ["Si", 0.6667, 1.0, 0.1134], ["Si", 0.8333, 0.3333, 0.1134], ["Si", 0.0, 0.6667, 0.1134], ["Si", 0.0, 0.1667, 0.1134], ["C", 0.1667, 0.6667, 0.1277], ["C", 0.3333, 0.0, 0.1277], ["C", 0.1667, 0.1667, 0.1277], ["C", 0.3333, 0.5, 0.1277], ["C", 0.5, 0.8333, 0.1277], ["C", 0.5, 0.3333, 0.1277], ["C", 0.6667, 0.6667, 0.1277], ["C", 0.8333, 0.0, 0.1277], ["C", 0.6667, 0.1667, 0.1277], ["C", 0.8333, 0.5, 0.1277], ["C", 0.0, 0.8333, 0.1277], ["C", 0.0, 0.3333, 0.1277], ["Si", 0.1667, 0.6667, 0.1702], ["Si", 0.3333, 0.0, 0.1702], ["Si", 0.1667, 0.1667, 0.1702], ["Si", 0.3333, 0.5, 0.1702], ["Si", 0.5, 0.8333, 0.1702], ["Si", 0.5, 0.3333, 0.1702], ["Si", 0.6667, 0.6667, 0.1702], ["Si", 0.8333, 0.0, 0.1702], ["Si", 0.6667, 0.1667, 0.1702], ["Si", 0.8333, 0.5, 0.1702], ["Si", 0.0, 0.8333, 0.1702], ["Si", 0.0, 0.3333, 0.1702], ["C", 1.0, 0.5, 0.1842], ["C", 0.1667, 0.8333, 0.1842], ["C", 0.0, 0.0, 0.1842], ["C", 0.1667, 0.3333, 0.1842], ["C", 0.3333, 0.6667, 0.1842], ["C", 0.3333, 0.1667, 0.1842], ["C", 0.5, 0.5, 0.1842], ["C", 0.6667, 0.8333, 0.1842], ["C", 0.5, 1.0, 0.1842], ["C", 0.6667, 0.3333, 0.1842], ["C", 0.8333, 0.6667, 0.1842], ["C", 0.8333, 0.1667, 0.1842], ["Si", 1.0, 0.5, 0.2269], ["Si", 0.1667, 0.8333, 0.2269], ["Si", 0.0, 0.0, 0.2269], ["Si", 0.1667, 0.3333, 0.2269], ["Si", 0.3333, 0.6667, 0.2269], ["Si", 0.3333, 0.1667, 0.2269], ["Si", 0.5, 0.5, 0.2269], ["Si", 0.6667, 0.8333, 0.2269], ["Si", 0.5, 1.0, 0.2269], ["Si", 0.6667, 0.3333, 0.2269], ["Si", 0.8333, 0.6667, 0.2269], ["Si", 0.8333, 0.1667, 0.2269], ["C", 0.1667, 0.6667, 0.2411], ["C", 0.3333, 0.0, 0.2411], ["C", 0.1667, 0.1667, 0.2411], ["C", 0.3333, 0.5, 0.2411], ["C", 0.5, 0.8333, 0.2411], ["C", 0.5, 0.3333, 0.2411], ["C", 0.6667, 0.6667, 0.2411], ["C", 0.8333, 0.0, 0.2411], ["C", 0.6667, 0.1667, 0.2411], ["C", 0.8333, 0.5, 0.2411], ["C", 0.0, 0.8333, 0.2411], ["C", 0.0, 0.3333, 0.2411], ["H", 0.1667, 0.6667, 0.2652], ["H", 0.3333, 0.0, 0.2652], ["H", 0.1667, 0.1667, 0.2652], ["H", 0.3333, 0.5, 0.2652], ["H", 0.5, 0.8333, 0.2652], ["H", 0.5, 0.3333, 0.2652], ["H", 0.6667, 0.6667, 0.2652], ["H", 0.8333, 0.0, 0.2652], ["H", 0.6667, 0.1667, 0.2652], ["H", 0.8333, 0.5, 0.2652], ["H", 0.0, 0.8333, 0.2652], ["H", 0.0, 0.3333, 0.2652], ["Al", 0.1666, 0.6518, 0.6735], ["O", 0.1355, 0.5719, 0.8054], ["O", 0.4962, 0.4938, 0.9631], ["O", 0.1045, 0.8143, 0.7962], ["Al", 0.7784, 0.16, 0.7392], ["O", 0.2635, 0.7953, 0.7004], ["O", 0.6087, 0.5418, 0.8398], ["O", 0.8522, 0.1849, 0.9624], ["O", 0.0803, 0.2297, 0.9139], ["O", 0.513, 0.5825, 0.8997], ["Pr", 0.341, 0.3669, 0.926], ["Al", 0.9818, 0.3391, 0.6756], ["O", 0.3194, 0.3674, 0.855], ["O", 0.028, 0.9112, 0.9081], ["Al", 0.5001, 0.8468, 0.951], ["O", 0.5782, 0.7173, 0.7413], ["Al", 0.9706, 0.0045, 0.7434], ["O", 0.1328, 0.3002, 0.6568], ["Al", 0.7336, 0.5369, 0.6818], ["O", 0.496, 0.0035, 0.9647], ["O", 0.1743, 0.8173, 0.653], ["O", 0.6141, 0.3283, 0.8056], ["O", 0.8088, 0.005, 0.8989], ["Al", 0.2067, 0.2794, 0.7798], ["O", 0.8378, 0.0479, 0.7526], ["Al", 0.5091, 0.1704, 0.9435], ["O", 0.6673, 0.3807, 0.6544], ["O", 0.2732, 0.2693, 0.7041], ["O", 0.743, 0.5628, 0.7601], ["O", 0.6585, 0.3174, 0.9634], ["Al", 0.8573, 0.8557, 0.6756], ["O", 0.7786, 0.7165, 0.7025], ["Al", 0.4314, 0.4749, 0.8261], ["O", 0.3855, 0.3514, 0.7956], ["Al", 0.5558, 0.2118, 0.8815], ["Al", 0.2708, 0.5811, 0.781], ["O", 0.0105, 0.9795, 0.9632], ["O", 0.4112, 0.086, 0.7853], ["O", 0.581, 0.027, 0.746], ["Al", 0.2031, 0.9911, 0.7815], ["O", 0.4973, 0.8447, 0.9117], ["O", 0.1385, 0.1083, 0.7626], ["O", 0.086, 0.0998, 0.8647], ["Al", 0.1574, 0.6552, 0.9427], ["O", 0.8007, 0.324, 0.7574], ["O", 0.3162, 0.6461, 0.6556], ["Al", 0.4278, 0.6828, 0.8911], ["O", 0.3582, 0.851, 0.8265], ["O", 0.8738, 0.5825, 0.811], ["O", 0.5209, 0.2777, 0.7424], ["Al", 0.4463, 0.28, 0.7053], ["O", 0.1593, 0.8159, 0.9638], ["Al", 0.1402, 0.1415, 0.6778], ["O", 0.3307, 0.6988, 0.9642], ["O", 0.5819, 0.7788, 0.8598], ["Al", 0.8417, 0.2969, 0.8678], ["O", 0.8545, 0.6786, 0.9618], ["Al", 0.7362, 0.7015, 0.7403], ["Al", 0.2172, 0.0542, 0.8521], ["Al", 0.2095, 0.7641, 0.7385], ["O", 0.0469, 0.6207, 0.8608], ["O", 0.221, 0.0988, 0.8146], ["O", 0.0168, 0.5007, 0.6521], ["O", 0.5069, 0.2911, 0.9118], ["Al", 0.6505, 0.0056, 0.8967], ["O", 0.0352, 0.6234, 0.7495], ["Al", 0.4176, 0.2168, 0.8113], ["O", 0.8147, 0.6708, 0.8824], ["O", 0.8411, 0.6827, 0.6531], ["O", 0.0358, 0.6866, 0.9184], ["O", 0.7197, 0.3761, 0.868], ["Al", 0.0145, 0.834, 0.9445], ["O", 0.9062, 0.8264, 0.7582], ["Al", 0.9351, 0.6821, 0.7774], ["O", 0.0031, 0.9948, 0.6517], ["Al", 0.1373, 0.2688, 0.8489], ["O", 0.3443, 0.7319, 0.756], ["O", 0.0133, 0.5002, 0.9621], ["O", 0.5782, 0.1134, 0.9128], ["Pr", 0.7838, 0.486, 0.9238], ["O", 0.3546, 0.1662, 0.9619], ["Al", 0.994, 0.2994, 0.9381], ["O", 0.4141, 0.099, 0.7032], ["Al", 0.1417, 0.5458, 0.8776], ["O", 0.4785, 0.9907, 0.6542], ["Al", 0.6522, 0.6621, 0.8719], ["O", 0.8435, 0.4957, 0.7024], ["O", 0.2493, 0.939, 0.7463], ["O", 0.2887, 0.1249, 0.6553], ["Al", 0.1601, 0.7488, 0.8288], ["O", 0.8376, 0.2951, 0.8259], ["Al", 0.3319, 0.9604, 0.6762], ["O", 0.7028, 0.842, 0.6555], ["O", 0.1448, 0.8733, 0.8572], ["Al", 0.0171, 0.3975, 0.8177], ["Al", 0.454, 0.757, 0.8303], ["O", 0.0487, 0.3696, 0.8591], ["O", 0.1169, 0.5057, 0.7013], ["Al", 0.5478, 0.8457, 0.7597], ["Al", 0.9869, 0.0507, 0.9007], ["O", 0.4037, 0.6018, 0.8072], ["O", 0.4212, 0.1558, 0.8517], ["O", 0.3126, 0.6341, 0.8599], ["O", 0.6709, 0.1158, 0.8645], ["O", 0.8482, 0.1952, 0.6538], ["Al", 0.6712, 0.3801, 0.7662], ["O", 0.8995, 0.2729, 0.7114], ["O", 0.0978, 0.2875, 0.8097], ["O", 0.6462, 0.8372, 0.9639], ["O", 0.9952, 0.0091, 0.7034], ["O", 0.2279, 0.5841, 0.9132], ["Al", 0.0095, 0.7569, 0.8832], ["Al", 0.4392, 0.0797, 0.7434], ["Pr", 0.3599, 0.5243, 0.7099], ["O", 0.585, 0.8715, 0.7983], ["O", 0.1582, 0.3534, 0.9631], ["O", 0.2332, 0.4316, 0.7579], ["Al", 0.7289, 0.4709, 0.8326], ["Al", 0.9407, 0.4562, 0.7267], ["O", 0.5438, 0.4632, 0.6942], ["Pr", 0.6072, 0.0821, 0.8133], ["O", 0.9047, 0.3533, 0.907]]}, "definitions": "The barrier for holes is the channel's valence edge less the insulator's, and that for electrons is the insulator's conduction edge less the channel's. By our own rule, the glass's valence edge passes over one filled level for every 20 anions, which in oxides usually puts it 0.2 to 0.7 eV under the highest, and with nitrogen can put it further. Its conduction edge passes over up to as many empty levels that are spread over fewer than ten atoms.", "run_times": ["r²SCAN and HSE06 on the channel's crystal in our DFT code (8 atoms): 8 s on 16 vCPUs (Intel Xeon).", "melt, quench and vibrations of the glass with PET-MAD, 6 runs (120 atoms): 2,309 to 3,077 s each on 4 vCPUs (AMD EPYC).", "r²SCAN relaxation of the glass in our DFT code, 6 runs (120 atoms): 86 to 641 s each on 16 vCPUs (AMD EPYC, Intel Xeon).", "levels of the glass in our DFT code, once with HSE06 and twice with dielectric-dependent PBE0, 6 runs (120 atoms): 146 to 392 s each on 16 vCPUs (AMD EPYC, Intel Xeon).", "melt and quench of the insulator on the channel with PET-MAD, 10 runs (290 atoms): 682 to 1,990 s each on 16 vCPUs (AMD EPYC, Intel Xeon).", "r²SCAN relaxation of the stack in our DFT code, 10 runs (386 atoms): 260 to 548 s each on 16 vCPUs (Intel Xeon)."]}